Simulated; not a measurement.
{"material": "amorphous SiO₂/largely crystalline HfO₂ with an oxide layer of 50% B and 50% In", "family": "dipole layers between amorphous silica and largely crystalline hafnia", "design": {"dopant": "B", "codopant": "In", "share": 50}, "added_cations_1e14_per_cm2": {"B": 3.63, "In": 3.63}, "method": "Learned potentials made this structure. NEP89 quenched the two films, and PET-MAD relaxed them, and then, with every mass set to 25 u, melted the middle of the stack at 5000 K, held it at 3200 K for 4.5 ps, cooled it to 1400 K in 9 ps and then to 100 K, and relaxed it. r²SCAN at 500 eV (PAW, Γ point, dipole correction) then relaxed it for up to 12 steps, towards 0.12 eV/Å. Atoms tagged 0 stayed where the potentials put them, and those tagged 2 moved as one body. The undoped stacks' and crystalline oxides' values were calculated beforehand in the DFT code, with the same PAW files. A threshold shift is the vacuum step of a blank, which is the same stack with a layer of HfO₂, less this stack's.", "check_against_measurements": "This method missed its check: for six elements, differences between mean shifts were 0.32 V off, where 0.25 was allowed and predicting no change gives 0.44. That supports a large change's direction, and not its size. The other quantities are unchecked. No measured shift was compared for B. No measured shift was compared for In.", "limits": "There is no silicon channel, gate metal or fixed charge, and the layer was put at the interface by hand. The potentials have no explicit long-range electrostatics. PET-MAD's energies favour large dipoles more than r²SCAN's do, so it probably exaggerates differences between layers. The slab's free faces can set its gap. The melt's height is fixed by an assumed volume for each oxide, which the added thickness mostly repeats.", "note": "This is one small glass. Its step scatters from glass to glass by 0.6 to 1.2 V, depending on the layer, so only the mean of many is a prediction. A state's shares are as the DFT code divides it among the atoms, and another division would give other shares.", "zero_of_the_shifts": "The blank only adds HfO₂ to HfO₂, which should shift nothing, yet its vacuum step lies 0.26 ± 0.05 V from that of the stack with no layer, for an unknown cause. So the zero of these shifts is unsure by about that much, and those from the blank were mostly more negative than the measured ones. This layer's mean shift is negative from the blank and positive from the stack with no layer, so the calculation doesn't show which way it moves a threshold.", "threshold_shift_of_all_cells_V": {"mean": -0.071, "standard_error": 0.074, "cells": 126, "mean_from_the_stack_with_no_layer": 0.189}, "r2SCAN": {"vacuum_step_hafnia_less_silica_eV": -0.57, "slab_gap_eV": 2.997, "highest_filled_state_shares": {"O": 0.95, "Si": 0.0, "Hf": 0.05, "B": 0.0, "In": 0.0}, "lowest_empty_state_shares": {"O": 0.53, "Si": 0.07, "Hf": 0.03, "B": 0.02, "In": 0.35}, "threshold_shift_V": -1.429, "largest_force_left_eV_per_angstrom": 0.075, "dopants": {"B": {"effective_coordination_number": 2.96, "oxygen_bond_angstrom": 1.368, "share_of_its_oxygens_on_Si": 0.27, "share_of_its_oxygens_on_Hf": 0.45}, "In": {"effective_coordination_number": 4.45, "oxygen_bond_angstrom": 2.136, "share_of_its_oxygens_on_Si": 0.38, "share_of_its_oxygens_on_Hf": 0.56}}, "Si_O_Si_bridges": 42, "oxygens_on_one_Si": 12, "O_O_bonds": 0}, "HSE06_on_that_structure": {"vacuum_step_hafnia_less_silica_eV": -0.636, "slab_gap_eV": 4.076}, "structure_from_the_learned_potentials": {"cell_angstrom": [10.5, 10.5, 29.0], "elements": "O O O O Si O O Si O O O Si O O Si O O Si O O O O O O O O O O Si O Si O Si O O Si O Si O O O O Si O Si O O Si O O Si Si Si O O Si O O O O O Si Si O Si Si O Si Si Si O O O O O O O O O O O Hf Hf O Hf Hf O O O O O O O O O O O O O Hf O Hf O Hf O O O Hf O O O O Hf O O O O O Hf O Hf O Hf Hf Hf Hf Hf Hf Hf Hf O O O Hf Hf O O Hf O O O Hf O Hf O B B O O O O B O O B O O O O In In O In In", "tags": "10111101010011110011001101001001100010001001010101010111000000010100100111211111222121211122212122222212121112221111221211211111212212222222111211111111111111111111", "positions_angstrom": [[0.913, 1.894, 10.124], [8.316, 8.392, 5.591], [5.052, 2.532, 9.192], [2.201, 9.508, 12.332], [10.389, 2.804, 11.061], [1.32, 3.543, 15.177], [6.318, 6.711, 5.412], [3.668, 1.401, 11.908], [1.421, 1.264, 5.666], [6.248, 0.551, 10.419], [6.534, 1.057, 6.091], [5.37, 5.598, 6.104], [5.194, 8.841, 11.456], [4.271, 4.916, 9.644], [8.589, 9.16, 11.657], [9.281, 2.113, 12.02], [9.181, 1.003, 5.732], [1.27, 0.757, 8.963], [4.565, 7.531, 17.122], [10.259, 5.792, 14.725], [0.269, 9.429, 5.867], [5.67, 9.144, 5.899], [3.019, 7.754, 13.772], [3.964, 7.358, 9.587], [2.613, 5.385, 7.707], [8.414, 5.192, 12.439], [7.86, 4.992, 8.268], [8.038, 2.604, 7.449], [4.945, 3.656, 10.386], [3.978, 0.631, 5.867], [2.709, 4.539, 6.323], [8.992, 6.2, 10.162], [4.931, 7.328, 10.943], [3.137, 3.019, 6.62], [5.168, 0.045, 8.164], [8.206, 8.943, 8.491], [1.257, 9.829, 9.835], [0.126, 0.5, 6.25], [1.202, 4.577, 5.731], [2.591, 0.856, 8.036], [0.74, 3.884, 12.014], [9.595, 8.329, 7.913], [6.825, 8.054, 6.174], [6.332, 3.817, 11.163], [2.78, 1.459, 6.535], [3.674, 0.691, 10.432], [8.992, 4.563, 5.929], [7.925, 6.356, 11.397], [10.44, 6.802, 5.938], [8.505, 7.637, 12.244], [10.389, 5.257, 6.411], [1.001, 9.087, 11.296], [3.793, 6.082, 8.548], [10.075, 9.719, 11.849], [9.515, 3.653, 9.984], [5.954, 10.233, 11.785], [3.939, 5.173, 5.435], [8.042, 10.459, 7.926], [7.034, 8.044, 7.802], [0.086, 0.824, 7.862], [4.993, 6.322, 7.505], [9.786, 8.22, 6.297], [7.77, 4.099, 6.919], [8.181, 9.005, 10.088], [9.235, 4.966, 9.138], [4.994, 0.946, 9.468], [6.305, 4.276, 6.26], [5.329, 0.082, 6.541], [10.458, 4.45, 15.577], [7.97, 1.132, 6.814], [10.423, 5.112, 8.046], [0.881, 7.466, 11.39], [0.432, 2.19, 17.887], [2.293, 4.12, 19.04], [5.759, 7.073, 23.534], [4.084, 6.961, 19.89], [4.735, 0.129, 19.86], [8.429, 6.028, 17.605], [9.453, 0.068, 19.975], [2.269, 5.595, 13.175], [8.522, 1.821, 21.771], [1.802, 8.818, 23.16], [4.388, 0.069, 22.06], [5.42, 2.086, 17.308], [9.636, 3.571, 22.06], [4.208, 5.116, 18.96], [5.8, 5.316, 21.578], [8.839, 6.989, 20.022], [9.198, 3.454, 15.457], [6.194, 5.439, 15.648], [8.201, 7.067, 23.586], [2.949, 0.069, 23.584], [3.273, 5.32, 21.772], [2.836, 9.864, 14.649], [0.508, 7.071, 23.532], [0.824, 6.9, 18.816], [5.759, 3.569, 23.535], [0.551, 8.817, 21.575], [2.95, 3.569, 23.588], [1.801, 5.319, 23.16], [8.2, 0.068, 23.584], [7.054, 8.818, 23.161], [3.161, 1.556, 16.844], [1.802, 1.817, 23.16], [1.331, 7.843, 16.17], [0.55, 5.32, 21.574], [6.551, 8.358, 18.629], [10.325, 7.166, 17.164], [9.296, 8.756, 17.752], [3.272, 1.82, 21.771], [8.524, 8.818, 21.771], [8.521, 5.32, 21.77], [2.41, 3.537, 13.378], [7.308, 0.4, 18.699], [4.698, 3.447, 19.9], [3.85, 4.386, 17.086], [8.2, 3.57, 23.587], [5.8, 1.811, 21.578], [6.563, 6.954, 16.889], [0.549, 1.81, 21.576], [3.073, 8.71, 16.305], [4.131, 3.551, 14.342], [7.052, 1.817, 23.162], [4.538, 8.742, 19.046], [5.327, 3.747, 15.82], [0.719, 5.124, 19.512], [1.964, 3.091, 17.224], [7.892, 5.214, 19.388], [4.387, 3.57, 22.064], [5.898, 1.806, 19.445], [2.95, 7.068, 23.585], [5.8, 8.817, 21.577], [6.1, 5.498, 18.53], [9.638, 0.07, 22.059], [7.052, 5.319, 23.162], [3.272, 8.819, 21.77], [0.509, 3.571, 23.53], [4.388, 7.071, 22.061], [5.76, 0.07, 23.533], [0.508, 0.069, 23.532], [0.409, 4.881, 17.111], [8.349, 8.955, 19.444], [8.237, 1.498, 16.394], [9.638, 7.07, 22.058], [7.452, 3.101, 19.172], [2.666, 9.105, 13.564], [4.437, 1.128, 16.935], [7.087, 2.735, 14.656], [9.617, 4.014, 19.806], [4.968, 0.708, 12.665], [3.884, 3.044, 11.543], [3.127, 6.639, 12.978], [7.162, 8.466, 15.82], [6.416, 6.629, 10.867], [8.191, 2.525, 15.507], [2.4, 1.62, 12.849], [4.886, 10.362, 16.691], [2.897, 9.288, 18.141], [4.136, 6.498, 12.081], [7.045, 10.275, 16.674], [9.124, 1.753, 18.719], [7.422, 10.002, 12.434], [7.658, 3.232, 12.595], [0.107, 5.994, 12.635]]}, "structure_after_r2SCAN": {"cell_angstrom": [10.5, 10.5, 29.0], "elements": "O O O O Si O O Si O O O Si O O Si O O Si O O O O O O O O O O Si O Si O Si O O Si O Si O O O O Si O Si O O Si O O Si Si Si O O Si O O O O O Si Si O Si Si O Si Si Si O O O O O O O O O O O Hf Hf O Hf Hf O O O O O O O O O O O O O Hf O Hf O Hf O O O Hf O O O O Hf O O O O O Hf O Hf O Hf Hf Hf Hf Hf Hf Hf Hf O O O Hf Hf O O Hf O O O Hf O Hf O B B O O O O B O O B O O O O In In O In In", "tags": "10111101010011110011001101001001100010001001010101010111000000010100100111211111222121211122212122222212121112221111221211211111212212222222111211111111111111111111", "positions_angstrom": [[0.95, 1.918, 10.078], [8.316, 8.392, 5.591], [5.069, 2.542, 9.092], [2.256, 9.532, 12.111], [10.413, 2.815, 10.985], [1.328, 3.595, 14.888], [6.318, 6.711, 5.412], [3.655, 1.394, 11.832], [1.421, 1.264, 5.666], [6.271, 0.616, 10.401], [6.534, 1.057, 6.091], [5.37, 5.598, 6.104], [5.24, 8.867, 11.394], [4.258, 4.92, 9.614], [8.595, 9.188, 11.648], [9.366, 2.104, 11.982], [9.181, 1.003, 5.732], [1.27, 0.757, 8.963], [4.581, 7.517, 16.635], [10.252, 5.847, 14.55], [0.269, 9.429, 5.867], [5.67, 9.144, 5.899], [3.127, 7.839, 13.583], [3.971, 7.378, 9.556], [2.613, 5.385, 7.707], [8.412, 5.204, 12.366], [7.86, 4.992, 8.268], [8.038, 2.604, 7.449], [4.96, 3.654, 10.292], [3.978, 0.631, 5.867], [2.709, 4.539, 6.323], [9.04, 6.216, 10.145], [4.983, 7.355, 10.876], [3.137, 3.019, 6.62], [5.168, 0.045, 8.164], [8.206, 8.943, 8.491], [1.219, 9.816, 9.744], [0.126, 0.5, 6.25], [1.202, 4.577, 5.731], [2.591, 0.856, 8.036], [0.755, 3.973, 11.832], [9.595, 8.329, 7.913], [6.825, 8.054, 6.174], [6.346, 3.838, 11.044], [2.78, 1.459, 6.535], [3.691, 0.681, 10.364], [8.992, 4.563, 5.929], [7.937, 6.387, 11.356], [10.44, 6.802, 5.938], [8.501, 7.664, 12.22], [10.389, 5.257, 6.411], [0.988, 9.09, 11.192], [3.793, 6.082, 8.548], [10.093, 9.724, 11.813], [9.458, 3.614, 9.937], [5.971, 10.267, 11.751], [3.939, 5.173, 5.435], [8.042, 10.459, 7.926], [7.034, 8.044, 7.802], [0.086, 0.824, 7.862], [4.993, 6.322, 7.505], [9.786, 8.22, 6.297], [7.77, 4.099, 6.919], [8.177, 9.02, 10.083], [9.235, 4.966, 9.138], [5.015, 0.972, 9.435], [6.305, 4.276, 6.26], [5.329, 0.082, 6.541], [10.453, 4.446, 15.328], [7.97, 1.132, 6.814], [10.423, 5.112, 8.046], [0.873, 7.484, 11.258], [0.523, 2.204, 17.442], [2.358, 4.217, 18.609], [5.848, 7.144, 22.975], [4.221, 7.05, 19.376], [4.783, 0.227, 19.331], [8.452, 6.083, 17.059], [9.575, 0.088, 19.416], [2.284, 5.68, 13.031], [8.611, 1.892, 21.212], [1.891, 8.889, 22.601], [4.477, 0.14, 21.502], [5.504, 2.076, 16.821], [9.724, 3.642, 21.502], [4.264, 5.206, 18.488], [5.889, 5.387, 21.019], [8.921, 7.044, 19.453], [9.202, 3.469, 15.135], [6.236, 5.461, 15.093], [8.29, 7.138, 23.027], [3.038, 0.14, 23.026], [3.362, 5.39, 21.214], [2.956, 9.999, 14.352], [0.597, 7.142, 22.973], [0.852, 7.021, 18.258], [5.848, 3.64, 22.977], [0.64, 8.888, 21.016], [3.039, 3.64, 23.029], [1.89, 5.39, 22.601], [8.29, 0.139, 23.025], [7.143, 8.889, 22.602], [3.24, 1.522, 16.457], [1.891, 1.888, 22.601], [1.298, 7.968, 15.637], [0.639, 5.39, 21.015], [6.63, 8.407, 18.058], [10.311, 7.246, 16.625], [9.26, 8.845, 17.163], [3.361, 1.891, 21.213], [8.613, 8.889, 21.212], [8.61, 5.391, 21.211], [2.433, 3.595, 13.144], [7.365, 0.42, 18.277], [4.782, 3.51, 19.358], [3.894, 4.42, 16.635], [8.289, 3.641, 23.029], [5.889, 1.882, 21.019], [6.582, 6.971, 16.334], [0.638, 1.881, 21.017], [3.08, 8.719, 15.92], [4.176, 3.539, 14.01], [7.141, 1.888, 22.603], [4.63, 8.845, 18.542], [5.4, 3.779, 15.443], [0.75, 5.235, 18.947], [2.085, 3.074, 16.866], [7.942, 5.265, 18.849], [4.476, 3.641, 21.505], [5.987, 1.868, 18.931], [3.039, 7.139, 23.027], [5.889, 8.888, 21.019], [6.15, 5.505, 17.965], [9.727, 0.141, 21.5], [7.142, 5.39, 22.603], [3.361, 8.89, 21.212], [0.598, 3.642, 22.971], [4.476, 7.142, 21.502], [5.849, 0.141, 22.975], [0.598, 0.14, 22.973], [0.404, 4.89, 16.823], [8.413, 9.014, 18.928], [8.377, 1.418, 15.996], [9.727, 7.14, 21.5], [7.523, 3.165, 18.568], [2.76, 9.178, 13.33], [4.519, 1.098, 16.522], [7.118, 2.686, 14.373], [9.668, 4.073, 19.281], [4.95, 0.72, 12.609], [3.888, 3.024, 11.405], [3.19, 6.679, 12.853], [7.146, 8.472, 15.233], [6.461, 6.662, 10.759], [8.251, 2.474, 15.177], [2.343, 1.658, 12.689], [4.966, 10.313, 16.375], [2.905, 9.274, 17.747], [4.228, 6.48, 12.003], [7.161, 10.202, 16.26], [9.211, 1.808, 18.269], [7.441, 10.059, 12.406], [7.713, 3.231, 12.398], [0.116, 6.026, 12.482]]}, "run_times": ["melt and quench of 2 cells with the learned potential PET-MAD, 64 runs (164 atoms): 2,041 to 6,182 s each on 4 vCPUs (AMD EPYC, Intel Xeon).", "r²SCAN relaxation, 128 runs (164 atoms): 115 to 1,090 s each on 16 vCPUs (AMD EPYC, Intel Xeon).", "HSE06 single point, 4 runs (164 atoms): 442 to 849 s each on 16 vCPUs (AMD EPYC, Intel Xeon)."]}